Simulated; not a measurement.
{"formula": "FrUBr6", "space_group": "R-3m", "property": "magnetic ordering temperature, exchange couplings and magnons", "method": {"name": "r²SCAN+U (U = 1 eV on uranium) fit to collinear orders' energies, with a classical Monte Carlo", "program": "The DFT code and UppASD 6.0.2", "known_error": "Our tests had too few crystals with such spins to give its error."}, "notes": ["These values belong to the calculated collinear order, which may well not be the real one, and another order would have others.", "The couplings are from the energies of collinear orders, with the relaxed crystal held. 10 runs were made, in cells of up to 32 atoms. The k-meshes have 8 to 18 points.", "The Curie–Weiss temperature is much rougher than an ordering temperature, and can have the wrong sign where couplings compete.", "With the same couplings, quantum spins S would have mean-field and Curie–Weiss temperatures (S + 1)/S times as large as these classical ones.", "With a U the couplings and magnons may still be too strong. Classical spins order too low, which can hide that in the temperature.", "The remaining notes are on the crystal's structure and ground state.", "Nearly all the compounds of Fr from which the hull is built are copies of like elements' compounds, so a missing competing phase is likelier than usual.", "The ground state's moments on uranium are the spins alone, without the orbital moments that spin–orbit coupling brings. The real moments on uranium, and their order, may be quite different, or they may vanish.", "In our tests on UO₂, CeO₂ and CeF₃, the gap in r²SCAN+U was about 1 to 3 eV too narrow (against the measured gaps in Chen and Kaltsoyannis, J. Phys. Chem. C 126, 11426, 2022; Lukens et al., Chemical Science, 2023; and Itoh et al., Journal of Luminescence, 2009).", "With spin–orbit coupling a gap in r²SCAN+U is usually too narrow, so it needn't be nearer the real one than the gap without.", "r²SCAN+U can choose the wrong magnetic order, or give one to a crystal that really has none."], "caution": "Some of these results are doubtful; see the notes after them.", "values": {"neel_temperature_K": null}, "structure": {"cell": {"a": 7.583, "c": 20.729}, "sites": [["Fr", "3a", 0, 0, 0], ["U", "3b", 0, 0, 0.5], ["Br", "18h", 0.1669, 0.8331, 0.4246]], "relaxed_in": "r²SCAN+U (U = 1 eV on uranium)", "starting_structure": "a guess, made by putting other elements into another crystal's structure, with its cell estimated from like compounds, by learned potentials and a fit to DFT's volumes"}, "ground_state": {"method": "r²SCAN+U", "program": "dft", "energy_above_hull_meV_per_atom": 0, "magnetic_order": "antiferromagnetic"}, "notes_on_the_results": {"notes": ["Because of the f moments of U, none of the figures below is given as a value.", "They are fitted to E = −Σ J e·e over pairs of unit vectors, so a positive J favours parallel spins. There are 2 couplings, out to 8.2 Å, which take in those of longer bonds. The fit misses the energies by 0.00 meV per spin, where those energies span 1.7 meV per spin. The spins are U 1.0 μB, by the orders' net moments. Spin–orbit coupling is left out, and the functional describes the f moments of U badly, so what follows may be far from the truth.", "The chief couplings in meV, each with the first atom's number of such neighbours and how their spins lie: U–U −0.38 (6 at 7.58 Å, 67% opposed), −0.04 (6 at 8.18 Å, 67% opposed).", "All of one atom's couplings add up to: U +0.84 meV. In such a sum each counts as positive where it favours this order. In the model, parallel spins lie 1.7 meV per spin above this order, with the structure held.", "Cooled in UppASD, the model ends in a spiral or canted state, 0.15 meV per spin below this order. That gain is 26.4% of the cooled state's energy. In that state the U–U pairs at 7.58 Å that are parallel in this order have a mean cosine of −0.38, and the U–U pairs at 7.58 Å that are opposed in this order have a mean cosine of −0.56.", "In a classical Monte Carlo (UppASD) the cooled state orders at 1.3 K, against 4.4 K in mean field. That state isn't the collinear order that was calculated. In two directions or three the order has next to no stiffness against a slow twist, since its couplings are weak there, or cancel. The Monte Carlo's figure then rests on what little holds the order together, and on the shape of the sample that was simulated, so it isn't given as a value. Whether and where the real crystal orders would also depend on quantum fluctuations and on the anisotropy, which is left out. The Curie–Weiss temperature is −9.7 K for these classical spins.", "The remaining notes are on the crystal's structure and ground state.", "The spins lie 7.6 Å or more apart and hardly couple, so they would be paramagnetic at all but the lowest temperatures."]}, "run_times": {"this_property": ["r²SCAN+U single point, 6 runs (16 atoms, spin-polarised): from 56 s (16 k-points) to 87 s (15 k-points) on 4 vCPUs (Intel Xeon), summing to 7.0 min.", "r²SCAN+U single point, 4 runs (32 atoms, spin-polarised): from 71 s (9 k-points) to 1.7 min (8 k-points) on 16 vCPUs (Intel Xeon), summing to 5.3 min.", "UppASD, classical Heisenberg Monte Carlo temperature scan with the model's ground state (2 spins and 12 couplings per cell, supercells of some thousands of spins): 27 s on 16 vCPUs (Intel Xeon).", "Together these used 2.0 vCPU-hours."]}}